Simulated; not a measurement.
{"formula": "BaAg2GeSe4", "space_group": "I222", "property": "Seebeck coefficient against doping and temperature", "of": {"carriers": "holes"}, "method": {"name": "Boltzmann equation at a constant relaxation time, on r²SCAN's bands with spin–orbit coupling and without rVV10", "program": "The DFT code and BoltzTraP2 26.3.1", "known_error": "In our tests on 18 doped crystals with gaps under 1 eV in r²SCAN, it missed 76 measured coefficients by 24 μV/K in the median, and nine in ten by under 100."}, "notes": ["BoltzTraP2 interpolated the bands from 104 k-points that symmetry leaves distinct, and misses further points near the edges by about 1 meV.", "The undoped values hang on the gap, and the coefficient above all on the assumption that electrons and holes have the same relaxation time. At 300 K they hold only for a perfect crystal, since a real one's defects can outnumber so few carriers.", "Each mass is that of one parabolic band with as many holes and the same conductivity or Seebeck coefficient. Those are of the holes alone, and count the undoped crystal's own among them.", "The values without an axis are for grains of all orientations side by side.", "While one sign of carrier conducts, the coefficient depends on how the relaxation time changes with energy, and not on its length. The second set of values has scattering in proportion to the density of states, which in doped crystals missed measurements by more, nearly always falling short, and sometimes had the wrong sign.", "The highest power factor is sought among the dopings of 10¹⁷ to 10²¹ per cm³ that give the coefficient the carriers' own sign, and leave the Fermi level within 0.5 eV of the gap.", "Doping only moves the Fermi level in the static crystal's bands, which is crude at 10²¹ per cm³. Phonon drag and polarons are left out, and whether the crystal can be so doped or so heated isn't calculated.", "The remaining notes are on the crystal's structure and ground state.", "r²SCAN+rVV10 puts Cu's and Ag's filled d levels too high, so such a compound's gap is typically 0.6 to 1.1 eV too narrow, and can close."], "caution": "Some of these results are doubtful; see the notes after them.", "structure": {"cell": {"a": 7.05, "b": 7.276, "c": 8.221}, "sites": [["Ag", "4i", 0, 0, 0.3148], ["Ba", "2b", 0.5, 0, 0], ["Ge", "2d", 0, 0.5, 0], ["Se", "8k", 0.1927, 0.3081, 0.8377]], "relaxed_in": "r²SCAN+rVV10", "starting_structure": "a measured one from the Crystallography Open Database"}, "values": {"net_doping_per_cm3": [1e+18, 1e+19, 1e+20, 1e+21], "seebeck_coefficient_microvolt_per_K": {"300 K": [372, 185, 56, null], "600 K": [360, 269, 106, null], "900 K": [69, 270, 146, null]}, "seebeck_coefficient_with_scattering_by_density_of_states_microvolt_per_K": {"300 K": [320, 141, 31, null], "600 K": [338, 218, 65, null], "900 K": [134, 233, 95, null]}, "seebeck_coefficient_by_axis_microvolt_per_K": {"a": {"300 K": [372, 185, 57, null], "600 K": [372, 270, 107, null], "900 K": [87, 275, 148, null]}, "b": {"300 K": [373, 186, 57, null], "600 K": [385, 270, 106, null], "900 K": [135, 283, 145, null]}, "c": {"300 K": [370, 183, 56, null], "600 K": [294, 266, 106, null], "900 K": [-47, 238, 146, null]}}, "conductivity_over_relaxation_time_1e18_per_ohm_m_s": {"300 K": [0.073, 0.72, 6.5, null], "600 K": [0.083, 0.68, 6.3, null], "900 K": [0.34, 0.72, 6.0, null]}, "conductivity_over_relaxation_time_by_axis_1e18_per_ohm_m_s": {"a": {"300 K": [0.088, 0.86, 7.8, null], "600 K": [0.099, 0.82, 7.6, null], "900 K": [0.4, 0.87, 7.3, null]}, "b": {"300 K": [0.085, 0.84, 7.7, null], "600 K": [0.096, 0.8, 7.4, null], "900 K": [0.36, 0.84, 7.1, null]}, "c": {"300 K": [0.046, 0.45, 3.9, null], "600 K": [0.055, 0.42, 3.8, null], "900 K": [0.27, 0.46, 3.6, null]}}, "undoped_seebeck_coefficient_microvolt_per_K": {"300 K": 57, "600 K": 15, "900 K": 4}, "undoped_seebeck_coefficient_with_scattering_by_density_of_states_microvolt_per_K": {"300 K": 150, "600 K": 100, "900 K": 88}, "undoped_seebeck_coefficient_by_axis_microvolt_per_K": {"a": {"300 K": 144, "600 K": 53, "900 K": 21}, "b": {"300 K": 208, "600 K": 106, "900 K": 76}, "c": {"300 K": -226, "600 K": -146, "900 K": -112}}, "undoped_conductivity_over_relaxation_time_1e18_per_ohm_m_s": {"300 K": 0.00027, "600 K": 0.046, "900 K": 0.33}, "undoped_conductivity_over_relaxation_time_by_axis_1e18_per_ohm_m_s": {"a": {"300 K": 0.0003, "600 K": 0.052, "900 K": 0.39}, "b": {"300 K": 0.00028, "600 K": 0.047, "900 K": 0.34}, "c": {"300 K": 0.00024, "600 K": 0.039, "900 K": 0.27}}, "undoped_carriers_of_each_sign_per_cm3": {"300 K": 2000000000000000.0, "600 K": 3.6e+17, "900 K": 2.7e+18}, "fermi_level_below_the_valence_band_top_eV": {"300 K": [-0.05, 0.03, 0.18, null], "600 K": [-0.14, -0.02, 0.17, null], "900 K": [-0.18, -0.09, 0.15, null]}, "conductivity_mass_in_electron_masses": {"300 K": [0.39, 0.39, 0.44, null], "600 K": [0.41, 0.41, 0.45, null], "900 K": [0.44, 0.44, 0.47, null]}, "seebeck_mass_in_electron_masses": {"300 K": [0.39, 0.39, 0.41, null], "600 K": [0.4, 0.4, 0.42, null], "900 K": [0.41, 0.41, 0.42, null]}, "highest_power_factor_over_relaxation_time_1e10_W_per_m_K2_s": {"300 K": 2.6, "600 K": 7.3, "900 K": 13}, "doping_at_that_power_factor_per_cm3": {"300 K": 2e+19, "600 K": 6e+19, "900 K": 1e+20}, "seebeck_coefficient_at_that_power_factor_microvolt_per_K": {"300 K": 129, "600 K": 136, "900 K": 137}, "gap_of_these_bands_eV": 0.42}, "ground_state": {"method": "r²SCAN+rVV10", "program": "dft", "energy_above_hull_meV_per_atom": 0, "magnetic_order": "none"}, "notes_on_the_results": {"notes": ["The undoped crystal's own electrons and holes change the coefficient by 10 μV/K or more up to 10¹⁸ per cm³ at 600 K and up to 10¹⁹ at 900 K, and the second set's often at heavier doping and lower temperature too. Those values hang on the gap, and on giving electrons and holes the same relaxation time. r²SCAN usually makes a gap too narrow. HSE06 gives these bands a gap of 0.93 eV.", "The bands have a gap of 0.42 eV, against a gap of 0.42 eV without spin–orbit coupling.", "Within 0.3 eV of their top, the valence bands have maxima at the zone-boundary point k = (0, 0, 1) (one valley). Here k is in the reciprocal axes of the conventional cell. Valleys with a barrier of under 15 meV between them count as one.", "A null Seebeck coefficient at one doping is where the Fermi level would lie over 0.5 eV beyond the gap, which wasn't calculated."]}, "run_times": {"this_property": ["r²SCAN single point, 2 runs (8 atoms): 8 s (4×4×4 k-mesh) and 15 s (192 k-points) on 4 vCPUs (AMD EPYC).", "r²SCAN single point with band energies, 2 runs (8 atoms, 108 k-points): 12 s (bands at 4 k-points) and 30 s (bands at 95 k-points) on 4 vCPUs (AMD EPYC).", "r²SCAN+SOC single point with band energies, 3 runs (8 atoms, 96 k-points): from 24 s (bands at 33 k-points) to 38 s (bands at 57 k-points) on 16 vCPUs (AMD EPYC), summing to 94 s.", "BoltzTraP2, band interpolation and Boltzmann transport (8 atoms, 6 bands, 104 irreducible k-points): 4 s on 4 vCPUs (Intel Xeon).", "BoltzTraP2, band interpolation and search for valleys (8 atoms, 6 bands, 104 irreducible k-points): 2 s on 4 vCPUs (Intel Xeon).", "Together these used 30 vCPU-minutes."]}}